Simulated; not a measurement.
{"formula": "Zr2Ti3Cu2", "space_group": "R3m", "property": "magnetic ground state among collinear orders", "method": {"name": "r²SCAN", "program": "dft", "known_error": "On metals with no moment on V to Ni or in an f shell in our tests, it told rightly whether a magnet has a net moment or is an antiferromagnet in 4 of 7, gave moments to 7 of 18 that have no magnetic order, and made weak magnets' moments several times too large. Its competing phases and elements may have used any of our builds. Put on one zero, their energies agreed within 0.13 meV per atom in nine of ten, but about one magnetic run in fifty ended in another state."}, "notes": ["The moments are spins alone, and a site's is that within a sphere whose radius is about 0.4 of its atom's shortest bond.", "A label such as Zr1 counts that element's sites, in the structure's order.", "r²SCAN can give a metal moments that are too large, or that the real one lacks, and can choose the wrong order."], "caution": "Some of these results are doubtful; see the notes after them.", "structure": {"cell": {"a": 4.593, "c": 19.922}, "sites": [["Zr", "3a", 0, 0, 0], ["Zr", "3a", 0, 0, 0.4332], ["Ti", "3a", 0, 0, 0.169], ["Ti", "3a", 0, 0, 0.5795], ["Ti", "3a", 0, 0, 0.8503], ["Cu", "3a", 0, 0, 0.2931], ["Cu", "3a", 0, 0, 0.7191]], "relaxed_in": "r²SCAN", "starting_structure": "a calculated one from the Open Quantum Materials Database"}, "values": {"magnetic_order": "antiferromagnetic", "kind_of_order_is_decided_in_this_method": true, "net_moment_μB_per_formula_unit": 0.0, "site_moments_μB": {"Zr1": [0.28, -0.28], "Zr2": [0.1, -0.1], "Ti1": [0.41, -0.41], "Ti2": [0.64, -0.64], "Ti3": [0.13, -0.13], "Cu1": [0.05, -0.05], "Cu2": [0.04, -0.04]}, "list_of_orders": [{"order": "the ground state's order (spins opposed in all of the Ti1–Ti2 pairs at 3.05 Å, none of the Ti2–Zr1 pairs at 3.17 Å, none of the Ti1–Zr1 pairs at 3.41 Å and none of the Ti2–Ti2 pairs at 4.59 Å)", "energy_meV_per_magnetic_atom": -3.9}, {"order": "parallel spins", "energy_meV_per_magnetic_atom": 0}, {"order": "spins opposed in all of the Ti1–Ti2 pairs at 3.05 Å, 1/6 of the Ti2–Zr1 pairs at 3.17 Å, none of the Ti1–Zr1 pairs at 3.41 Å and 1/3 of the Ti2–Ti2 pairs at 4.59 Å (0.3 to 0.6 μB on only 3/4 of the Ti)", "energy_meV_per_magnetic_atom": 12.7}]}, "ground_state": {"method": "r²SCAN", "program": "dft", "energy_above_hull_meV_per_atom": 75}, "notes_on_the_results": {"notes": ["By their coarse meshes of k-points, the list's energies can be several meV off.", "Spins are opposed in all of the Ti1–Ti2 pairs at 3.07 Å. The spins form (001) layers 1.5 to 5.1 Å apart, two up and two down.", "This is the lowest state found from 17 collinear starts. The list's distances and energies, per magnetic atom, are from rougher runs with fewer k-points, on the structure relaxed from parallel spins. With the two compared states relaxed and with the full k-points, this state lies 5.0 meV per magnetic atom below parallel spins. The list leaves out further states, from +24 up. The atoms that count as magnetic here are 2/3 of the Ti."]}}